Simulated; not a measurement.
{"formula": "La2O2(O2)", "space_group": "C2/m", "property": "Seebeck coefficient against doping and temperature", "of": {"carriers": "electrons"}, "method": {"name": "Boltzmann equation at a constant relaxation time, on HSE06's bands with spin–orbit coupling, as our own script fitted them to its levels and r²SCAN's", "program": "The DFT code and BoltzTraP2 26.3.1"}, "notes": ["BoltzTraP2 interpolated the bands from 440 k-points that symmetry leaves distinct, and misses further points near the edges by about 1 meV.", "Each mass is that of one parabolic band with as many electrons and the same conductivity or Seebeck coefficient.", "The values without an axis are for grains of all orientations side by side. In so low a symmetry the axes are the conductivity's principal ones, which are found anew at each doping and temperature.", "While one sign of carrier conducts, the coefficient depends on how the relaxation time changes with energy, and not on its length. The second set of values has scattering in proportion to the density of states, which in doped crystals missed measurements by more, nearly always falling short, and sometimes had the wrong sign.", "Doping only moves the Fermi level in the static crystal's bands, which is crude at 10²¹ per cm³. Phonon drag and polarons are left out, and whether the crystal can be so doped or so heated isn't calculated.", "The remaining notes are on the crystal's structure and ground state.", "The gap in r²SCAN is typically 20 to 30% too narrow, by our tests."], "caution": "Some of these results are doubtful; see the notes after them.", "values": {"net_doping_per_cm3": [1e+18, 1e+19, 1e+20, 1e+21], "seebeck_coefficient_microvolt_per_K": {"300 K": [-554, -357, -171, -61], "600 K": [-654, -456, -264, -119], "900 K": [-723, -525, -331, -161]}, "seebeck_coefficient_with_scattering_by_density_of_states_microvolt_per_K": {"300 K": [-502, -306, -128, 1], "600 K": [-587, -389, -196, -37], "900 K": [-640, -442, -247, -74]}, "seebeck_coefficient_by_axis_microvolt_per_K": {"best conducting": {"300 K": [-554, -356, -171, -66], "600 K": [-658, -460, -268, -123], "900 K": [-727, -529, -334, -164]}, "second": {"300 K": [-554, -357, -172, -60], "600 K": [-654, -456, -264, -119], "900 K": [-724, -526, -331, -163]}, "third": {"300 K": [-553, -356, -170, -51], "600 K": [-646, -449, -256, -106], "900 K": [-712, -514, -320, -151]}}, "conductivity_over_relaxation_time_1e18_per_ohm_m_s": {"300 K": [0.029, 0.29, 2.9, 23], "600 K": [0.027, 0.27, 2.6, 22], "900 K": [0.023, 0.23, 2.3, 20]}, "conductivity_over_relaxation_time_by_axis_1e18_per_ohm_m_s": {"best conducting": {"300 K": [0.037, 0.37, 3.6, 31], "600 K": [0.034, 0.34, 3.4, 30], "900 K": [0.03, 0.3, 3.0, 27]}, "second": {"300 K": [0.034, 0.34, 3.4, 27], "600 K": [0.031, 0.31, 3.1, 26], "900 K": [0.027, 0.27, 2.7, 23]}, "third": {"300 K": [0.016, 0.16, 1.6, 12], "600 K": [0.014, 0.14, 1.4, 11], "900 K": [0.012, 0.12, 1.2, 9.6]}}, "fermi_level_above_the_conduction_band_bottom_eV": {"300 K": [-0.1, -0.04, 0.03, 0.2], "600 K": [-0.26, -0.14, -0.01, 0.17], "900 K": [-0.45, -0.27, -0.09, 0.13]}, "conductivity_mass_in_electron_masses": {"300 K": [0.97, 0.97, 0.98, 1.2], "600 K": [1.1, 1.1, 1.1, 1.3], "900 K": [1.2, 1.2, 1.2, 1.4]}, "seebeck_mass_in_electron_masses": {"300 K": [1.6, 1.6, 1.6, 2.1], "600 K": [1.7, 1.7, 1.8, 2.2], "900 K": [2.0, 2.0, 2.0, 2.3]}, "highest_power_factor_over_relaxation_time_1e10_W_per_m_K2_s": {"300 K": 8.7, "600 K": 31, "900 K": 52}, "doping_at_that_power_factor_per_cm3": {"300 K": 1e+21, "600 K": 1e+21, "900 K": 1e+21}, "seebeck_coefficient_at_that_power_factor_microvolt_per_K": {"300 K": -61, "600 K": -119, "900 K": -161}, "with_a_coefficient_of_at_least_100_microvolt_per_K": {"highest_power_factor_over_relaxation_time_1e10_W_per_m_K2_s": {"300 K": 8.7}, "doping_at_that_power_factor_per_cm3": {"300 K": 2e+20}, "seebeck_coefficient_at_that_power_factor_microvolt_per_K": {"300 K": -136}}, "gap_of_these_bands_eV": 5.27}, "structure": {"cell": {"a": 6.811, "b": 4.126, "c": 6.684, "beta": 97.84}, "sites": [["La", "4i", 0.2009, 0, 0.2312], ["O", "4i", 0.1533, 0, 0.8614], ["O", "4i", 0.4271, 0, 0.5728]], "relaxed_in": "r²SCAN", "starting_structure": "a calculated one from the Open Quantum Materials Database"}, "ground_state": {"method": "r²SCAN", "program": "dft", "energy_above_hull_meV_per_atom": 0, "magnetic_order": "none"}, "notes_on_the_results": {"notes": ["The bands are r²SCAN's, corrected by a fit to HSE06's own levels at 89 k-points. Near the edges the fit misses a point that is left out of it by about 13 meV, on average.", "The bands have a gap of 5.27 eV, against a gap of 3.96 eV in r²SCAN with spin–orbit coupling. HSE06 places f bands only roughly, so these results would be unreliable if the narrow f bands of La lay near a band edge, which this calculation doesn't tell.", "Within 0.3 eV of their bottom, the conduction bands have minima at a point near k = (0.01, 0.66, −0.5) (2 valleys) and at a point near k = (0.17, 0, −0.35) (2 valleys, 0.19 eV higher). Here k is in the reciprocal axes of the conventional cell. Near the valence band's top the fit misses one of HSE06's own levels by 48 meV. Valleys with a barrier of under 15 meV between them count as one.", "The highest power factor is sought among the dopings of 10¹⁷ to 10²¹ per cm³ that give the coefficient the carriers' own sign, and leave the Fermi level within 0.5 eV of the gap. At 300, 600 and 900 K it is still rising at one of those limits. At 300 K its coefficient is under 100 μV/K in size, so the carriers' own conduction of heat would leave a poor thermoelectric."], "on_the_method": {"known_error": "In our only tests with gaps over 1 eV in r²SCAN, on three oxides and TiCoSb, whose gaps reach 2.2 eV, it fell short of all 14 measured coefficients, typically by a third."}}, "run_times": {"this_property": ["r²SCAN+SOC single point with band energies, 5 runs (6 atoms, 108 k-points): from 8 s (bands at 72 k-points) to 14 s (bands at 148 k-points) on 16 vCPUs (AMD EPYC), summing to 54 s.", "r²SCAN+SOC single point with band energies (6 atoms, 108 k-points, bands at 21 k-points): 16 s on 4 vCPUs (AMD EPYC).", "Gaussian-process model of a hybrid's correction to the bands, 4 runs: 1 to 2 s each on 4 vCPUs, summing to 7 s.", "HSE06+SOC single point with band energies, 3 runs (6 atoms, 64 k-points, light settings): from 40 s (bands at 20 k-points) to 55 s (bands at 28 k-points) on 16 vCPUs (AMD EPYC), summing to 2.3 min.", "BoltzTraP2, band interpolation and Boltzmann transport (6 atoms, 7 bands, 440 irreducible k-points): 9 s on 4 vCPUs (Intel Xeon).", "BoltzTraP2, band interpolation and search for valleys (6 atoms, 7 bands, 440 irreducible k-points): 5 s on 4 vCPUs (Intel Xeon).", "Together these used 54 vCPU-minutes."]}}